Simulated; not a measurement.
{"formula": "CaGaI3", "space_group": "C2/m", "property": "electric field gradients and quadrupole couplings", "method": {"name": "r²SCAN+rVV10", "program": "dft", "known_error": "In our tests on 74 crystals, 83 quadrupole couplings of various elements lay typically 10% from the measured ones, and within 25% four times in five, though small ones can be far off."}, "notes": ["The gradients are for atoms at rest. Vzz is the tensor's principal value of largest size. A coupling is the size of eQVzz/h, for the isotope's tabulated quadrupole moment Q (Stone, IAEA, INDC(NDS)-0833, 2021). A site's number counts its element's sites in the structure's order.", "Spin–orbit coupling is left out, which can move the gradients at and beside I. In our tests it moved some heavy elements' by next to nothing, and Bi's in Bi₂Se₃ by over half.", "The remaining notes are on the crystal's structure and ground state.", "The gap of a halide in r²SCAN+rVV10 is typically 25 to 35% too narrow, by our tests."], "values": {"sites": {"Ca": {"Vzz_1e21_V_per_m2": 0.51, "asymmetry": 0.12, "isotope": "43Ca", "quadrupole_coupling_size_MHz": 0.503, "highest_NQR_line_MHz": 0.108}, "Ga": {"Vzz_1e21_V_per_m2": 1.0, "asymmetry": 0.39, "isotope": "69Ga", "quadrupole_coupling_size_MHz": 4.15, "highest_NQR_line_MHz": 2.13}, "I1": {"Vzz_1e21_V_per_m2": -19.8, "asymmetry": 0.09, "Vzz_axis": "at 89° to its shortest bond (to Ca)", "isotope": "127I", "quadrupole_coupling_size_MHz": 329, "highest_NQR_line_MHz": 98.6}, "I2": {"Vzz_1e21_V_per_m2": 8.9, "asymmetry": 0.46, "Vzz_axis": "along its bonds to Ca and Ga", "isotope": "127I", "quadrupole_coupling_size_MHz": 148, "highest_NQR_line_MHz": 42.8}}}, "structure": {"cell": {"a": 7.842, "b": 13.359, "c": 7.924, "beta": 108.66}, "sites": [["Ca", "4g", 0, 0.1671, 0], ["Ga", "4h", 0, 0.334, 0.5], ["I", "4i", 0.2298, 0, 0.2395], ["I", "8j", 0.2507, 0.1698, 0.76]], "relaxed_in": "r²SCAN+rVV10", "starting_structure": "a calculated one from the Alexandria database"}, "ground_state": {"method": "r²SCAN+rVV10", "program": "dft", "energy_above_hull_meV_per_atom": 80, "magnetic_order": "none"}, "notes_on_the_results": {"notes": ["By Löwdin's projections, I1's p orbital along the axis of Vzz holds 1.90 electrons, and the two across it 1.73 each on average; I2's p orbital along the axis of Vzz holds 1.73 electrons, and the two across it 1.79 each on average. These counts move charge from anions to cations, so they compare only between sites with like neighbours, and to about 0.03 electron. In our tests an imbalance of under 0.2 electron followed the gradient poorly."]}, "run_times": {"this_property": ["r²SCAN+rVV10 single point with electric field gradients (10 atoms, 96 k-points): 19 s on 16 vCPUs (Intel Xeon).", "r²SCAN+rVV10 single point (10 atoms, 96 k-points): 27 s on 16 vCPUs (Intel Xeon).", "Together these used 12 vCPU-minutes."]}}